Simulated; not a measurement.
{"formula": "K2TcI4Br2", "space_group": "C2/m", "property": "band gap", "method": {"name": "HSE06, without phonons or spin–orbit coupling", "program": "dft", "known_error": "In our one test on a magnet of a 4d or 5d metal HSE06's gap was about 2 eV wider than the measured one, and in 44 magnetic insulators of 3d metals it missed by 0.7 eV on average."}, "notes": ["Whether the gap is direct is judged in the zone of the magnetic cell, which is twice as large as the crystal's primitive cell and folds its bands.", "Spin–orbit coupling, which is left out, may change this gap.", "The remaining notes are on the crystal's structure and ground state.", "r²SCAN+rVV10 can choose the wrong magnetic order, or give one to a crystal that really has none."], "values": {"band_gap_eV": 1.89, "gap_type": "direct", "least_direct_gap_eV": 1.89, "band_gap_with_spin_orbit_eV": null}, "structure": {"cell": {"a": 10.25, "b": 11.453, "c": 7.442, "beta": 133.24}, "sites": [["K", "4h", 0, 0.226, 0.5], ["Tc", "2a", 0, 0, 0], ["I", "4g", 0, 0.2401, 0], ["I", "4i", 0.2984, 0, 0.4941], ["Br", "4i", 0.1937, 0, 0.9049]], "relaxed_in": "r²SCAN+rVV10", "starting_structure": "a calculated one from the Alexandria database"}, "ground_state": {"method": "r²SCAN+rVV10", "program": "dft", "energy_above_hull_meV_per_atom": 6, "band_gap_eV": 1.19, "band_gap_with_spin_orbit_eV": 1.13, "magnetic_order": "antiferromagnetic"}, "notes_on_the_results": {"notes": ["HSE06 with spin–orbit coupling isn't set up here for magnets. The change that the coupling makes in r²SCAN+rVV10 would leave a gap of 1.82 eV, but what it does to this partly filled shell there needn't hold in HSE06."]}, "run_times": {"this_property": ["HSE06 single point with band energies (18 atoms, 12 k-points, bands at 7 k-points, spin-polarised): 61 s on 32 vCPUs (Intel Xeon)."]}}